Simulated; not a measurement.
{"formula": "Li2PtH6", "space_group": "Fm-3m", "property": "electric field gradients and quadrupole couplings", "method": {"name": "r²SCAN", "program": "dft", "known_error": "In our tests on 74 crystals, 83 quadrupole couplings of various elements lay typically 10% from the measured ones, and within 25% four times in five, though small ones can be far off."}, "notes": ["The gradients are for atoms at rest. Vzz is the tensor's principal value of largest size. A coupling is the size of eQVzz/h, for the isotope's tabulated quadrupole moment Q (Stone, IAEA, INDC(NDS)-0833, 2021).", "Spin–orbit coupling is left out, which can move the gradients at and beside Pt. In our tests it moved some heavy elements' by next to nothing, and Bi's in Bi₂Se₃ by over half.", "Our tests had no ²H.", "The remaining notes are on the crystal's structure and ground state.", "The gap in r²SCAN is typically 20 to 30% too narrow, by our tests."], "values": {"sites": {"Li": {"Vzz_1e21_V_per_m2": 0.0}, "Pt": {"Vzz_1e21_V_per_m2": 0.0}, "H": {"Vzz_1e21_V_per_m2": 1.28, "asymmetry": 0.0, "Vzz_axis": "along ⟨100⟩ (towards a neighbouring Pt)", "isotope": "2H", "quadrupole_coupling_size_MHz": 0.089, "highest_NQR_line_MHz": 0.067}}}, "structure": {"cell": {"a": 6.692}, "sites": [["Li", "8c", 0.25, 0.25, 0.25], ["Pt", "4a", 0, 0, 0], ["H", "24e", 0.2436, 0, 0]], "relaxed_in": "r²SCAN", "starting_structure": "a calculated one from the Materials Project"}, "ground_state": {"method": "r²SCAN", "program": "dft", "energy_above_hull_meV_per_atom": 0, "magnetic_order": "none"}, "notes_on_the_results": {"notes": ["Among the atoms of H, Vzz lies along 3 different directions."]}, "run_times": {"this_property": ["r²SCAN single point with electric field gradients (9 atoms, 8×8×8 k-mesh): 4 s on 4 vCPUs (AMD EPYC)."]}}